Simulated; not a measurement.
{"formula": "K2Cu2NiF6", "space_group": "C2/m", "property": "magnetic ground state among collinear orders", "method": {"name": "r²SCAN+U (U = 2.4 eV on Ni)", "program": "dft", "known_error": "On oxides and halides with a U in our tests, it told rightly whether a magnet has a net moment or is an antiferromagnet in 158 of 184, missed measured ordered moments by 0.3 μB on average, and gave an order to 10 of 11 that really have none. Its competing phases and elements may have used any of our builds. Put on one zero, their energies agreed within 0.13 meV per atom in nine of ten, but about one magnetic run in fifty ended in another state."}, "notes": ["The moments are spins alone, and a site's is that within a sphere whose radius is about 0.4 of its atom's shortest bond.", "In our tests on five chlorides and bromides, the gap in r²SCAN with a U was up to 1.5 eV too narrow. We have tested no fluoride, whose gap may be several eV too narrow."], "caution": "Some of these results are doubtful; see the notes after them.", "values": {"magnetic_order": "antiferromagnetic", "kind_of_order_is_decided_in_this_method": true, "net_moment_μB_per_formula_unit": 0.0, "site_moments_μB": {"Ni": [1.74, -1.74]}, "list_of_orders": [{"order": "the ground state's order (spins opposed in all of the Ni–Ni pairs at 5.72 Å, half at 6.06 Å, all at 6.28 Å and half at 6.33 Å)", "energy_meV_per_magnetic_atom": -1.4}, {"order": "spins opposed in all of the Ni–Ni pairs at 5.72 Å, half at 6.06 Å, none at 6.28 Å and half at 6.33 Å", "energy_meV_per_magnetic_atom": -1.0}, {"order": "spins opposed in none of the Ni–Ni pairs at 5.72 Å, none at 6.06 Å, all at 6.28 Å and all at 6.33 Å", "energy_meV_per_magnetic_atom": -0.9}, {"order": "parallel spins", "energy_meV_per_magnetic_atom": 0}]}, "structure": {"cell": {"a": 10.683, "b": 5.723, "c": 6.282, "beta": 122.61}, "sites": [["K", "4i", 0.2224, 0, 0.6815], ["Cu", "4i", 0.4276, 0, 0.2646], ["Ni", "2a", 0, 0, 0], ["F", "4i", 0.2182, 0, 0.115], ["F", "8j", 0.0534, 0.2415, 0.2677]], "relaxed_in": "r²SCAN+U (U = 2.4 eV on Ni)", "starting_structure": "a calculated one from the Alexandria database"}, "ground_state": {"method": "r²SCAN+U", "program": "dft", "energy_above_hull_meV_per_atom": 209}, "notes_on_the_results": {"notes": ["By their coarse meshes of k-points, the list's energies can be several meV off.", "Spins are opposed in all of the Ni–Ni pairs at 5.72 Å and in half at 6.06 Å. The spins form alternating (1 1 −1) layers, 4.2 Å apart.", "This is the lowest state found from seven collinear starts. The list's distances and energies, per Ni, are from rougher runs with fewer k-points, on the structure relaxed from parallel spins. With the full k-points, and relaxed only where that promised a gain, this state lies 1.4 meV per Ni below parallel spins. Relaxing this order promised next to no gain, so its structure is the one to which the parallel start relaxed. The list leaves out further states, from 0.0 up."]}}